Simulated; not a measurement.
{"formula": "KSn(C2O4)F", "space_group": "P2_1/c", "property": "electric field gradients and quadrupole couplings", "method": {"name": "r²SCAN+rVV10", "program": "dft", "known_error": "In our tests on 74 crystals, 83 quadrupole couplings of various elements lay typically 10% from the measured ones, and within 25% four times in five, though small ones can be far off."}, "notes": ["The gradients are for atoms at rest. Vzz is the tensor's principal value of largest size. A coupling is the size of eQVzz/h, for the isotope's tabulated quadrupole moment Q (Stone, IAEA, INDC(NDS)-0833, 2021). A site's number counts its element's sites in the structure's order.", "Spin–orbit coupling is left out, which can move the gradients at and beside Sn. In our tests it moved some heavy elements' by next to nothing, and Bi's in Bi₂Se₃ by over half.", "The remaining notes are on the crystal's structure and ground state.", "The gap in r²SCAN+rVV10 is typically 20 to 30% too narrow, by our tests."], "caution": "Some of these results are doubtful; see the notes after them.", "values": {"sites": {"K": {"Vzz_1e21_V_per_m2": 1.97, "asymmetry": 0.64, "Vzz_axis": "at 80° to its shortest bond (to F)", "isotope": "39K", "quadrupole_coupling_size_MHz": 2.88, "highest_NQR_line_MHz": 1.53}, "Sn": {"Vzz_1e21_V_per_m2": -24.9, "asymmetry": 0.34}, "C1": {"Vzz_1e21_V_per_m2": 3.61, "asymmetry": 0.49}, "C2": {"Vzz_1e21_V_per_m2": 3.64, "asymmetry": 0.46}, "O1": {"Vzz_1e21_V_per_m2": -14.5, "asymmetry": 0.11, "isotope": "17O", "quadrupole_coupling_size_MHz": 9.0, "highest_NQR_line_MHz": 2.69}, "O2": {"Vzz_1e21_V_per_m2": 9.6, "asymmetry": 0.75, "isotope": "17O", "quadrupole_coupling_size_MHz": 5.94, "highest_NQR_line_MHz": 1.64}, "O3": {"Vzz_1e21_V_per_m2": -14.3, "asymmetry": 0.13, "isotope": "17O", "quadrupole_coupling_size_MHz": 8.85, "highest_NQR_line_MHz": 2.64}, "O4": {"Vzz_1e21_V_per_m2": -9.9, "asymmetry": 0.97, "isotope": "17O", "quadrupole_coupling_size_MHz": 6.13, "highest_NQR_line_MHz": 1.63}, "F": {"Vzz_1e21_V_per_m2": 8.1, "asymmetry": 0.32}}}, "structure": {"cell": {"a": 7.683, "b": 9.52, "c": 7.6, "beta": 112.05}, "sites": [["K", "4e", 0.1159, 0.3218, 0.416], ["Sn", "4e", 0.3512, 0.6839, 0.4534], ["C", "4e", 0.256, 0.517, 0.0513], ["C", "4e", 0.2929, 0.502, 0.8649], ["O", "4e", 0.2307, 0.0873, 0.6334], ["O", "4e", 0.2572, 0.6448, 0.1071], ["O", "4e", 0.3248, 0.1139, 0.3125], ["O", "4e", 0.2877, 0.6188, 0.7782], ["F", "4e", 0.0764, 0.627, 0.3664]], "relaxed_in": "r²SCAN+rVV10", "starting_structure": "a measured one from the Crystallography Open Database"}, "ground_state": {"method": "r²SCAN+rVV10", "program": "dft", "energy_above_hull_meV_per_atom": 126, "magnetic_order": "none"}, "notes_on_the_results": {"notes": ["Where the asymmetry is near 1, Vzz's sign and axis say little.", "The remaining notes are on the crystal's structure and ground state.", "Its volume ends 7% smaller than in the measured structure from which it began. The calculation leaves out thermal and zero-point expansion."]}, "run_times": {"this_property": ["r²SCAN+rVV10 single point with electric field gradients (36 atoms, 90 k-points): 21 s on 16 vCPUs (AMD EPYC)."]}}